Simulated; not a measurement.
{"formula": "Ta2MoMn", "space_group": "Fm-3m", "property": "optical response and colour of a metal", "method": {"name": "r²SCAN", "program": "dft", "known_error": "In our tests on 21 metals, its reflectance near 633 nm missed the measured one by 4 percentage points in the median, but by 19 to 28 in copper, TiN and AuAl₂, and in an earlier test by 38 in VN."}, "notes": ["The spectrum is that of independent particles, without local fields or spin–orbit coupling. The free electrons' damping isn't calculated, but taken as 0.1 eV. The transitions between bands are smeared by 0.1 eV, and their lifetimes, which would smooth peaks and dips, are left out.", "A reflectance is a flat surface's at normal incidence, and the colour is that of its mirror reflection in daylight. They and ε are means over polarisations. The film is free-standing and has that mean ε, and the sunlight is AM1.5G. The sphere is far smaller than the wavelength, and a value for a range is a mean over photon energy.", "These are the figures of the magnetic order that is given, and can change much with that order. The plasma energy and colour can be far off if the moments are false.", "The lowest plasmon is taken as the first energy at which ε₁ rises through zero with an ε₂ under 2, or under 5 if that zero is sharp. The strongest peak of energy loss can lie far higher. Over 8 eV ε₁ often grazes zero, so the plasmon can be many eV wide, and another zero could have counted. Its energy hasn't been tested against measurement.", "The remaining notes are on the crystal's structure and ground state.", "r²SCAN can give a metal moments that are too large, or that the real one lacks, and can choose the wrong order."], "structure": {"cell": {"a": 6.284}, "sites": [["Ta", "8c", 0.25, 0.25, 0.25], ["Mo", "4a", 0, 0, 0], ["Mn", "4b", 0.5, 0.5, 0.5]], "relaxed_in": "r²SCAN", "starting_structure": "a calculated one from the Alexandria database"}, "values": {"unscreened_plasma_energy_of_free_electrons_eV": 5.59, "lowest_plasmon_eV": 15.54, "interband_onset_eV": null, "reflectance_percent": {"450 nm": 59, "550 nm": 53, "633 nm": 52, "650 nm": 52}, "permittivity_at_633_nm": {"ε1": 9.6, "ε2": 24}, "interband_ε2": {"0.5 eV": 65, "0.75 eV": 37, "1 eV": 32, "1.25 eV": 21, "1.5 eV": 21, "2 eV": 23, "3 eV": 27, "5 eV": 14}, "colour_CIELAB": {"L*": 78, "a*": 0, "b*": -5, "C*": 5}, "sunlight_absorbed_by_an_opaque_piece_percent": 41, "daylight_through_a_10_nm_film_percent": 16, "absorption_of_a_small_sphere_in_water_um2_per_um3": {"400 to 700 nm": 8.2, "700 to 1350 nm": 5.1}, "mean_interband_ε2_from_800_to_2500_nm": 33}, "ground_state": {"method": "r²SCAN", "program": "dft", "energy_above_hull_meV_per_atom": 60, "magnetic_order": "ferromagnetic"}, "notes_on_the_results": {"notes": ["The mean ε₁ first rises through zero at 1.34 eV, but with an ε₂ of 21 that is too damped to count as a plasmon. The lowest zero that is sharp, or has little loss, is the plasmon at 15.54 eV.", "Up to 8 eV, the mean ε₂ of the transitions between bands has a local peak of 32 at 2.7 eV. It is already over 1 at 0.3 eV, the lowest energy that is looked at, so no onset is given. A clear window, in which it stays under 1 just above the plasmon, is looked for only where the plasmon lies under 5 eV.", "Between 0.5 and 5 eV, a small sphere of it in water absorbs with its most prominent peak at 1.35 eV, where its cross-section for each volume is 6.7 μm² per μm³ and ε is 0.59 + 21i. By 5 eV that cross-section has risen further, to 37. The sphere's plasmon needs ε₁ near −3.5 and a small ε₂."]}, "run_times": {"this_property": ["r²SCAN single point with independent-particle optics (4 atoms, 15×15×15 k-mesh, 68 bands, k·p interpolation between the k-points, spin-polarised): 55 s on 4 vCPUs (AMD EPYC)."]}}